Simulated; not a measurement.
{"formula": "CoCO3", "space_group": "R-3c", "property": "a first look at the mean thermal expansion and, from orthorhombic up, each axis's", "method": {"name": "quasi-harmonic phonons in a learned potential, starting from the crystal as relaxed in r²SCAN+U (U = 2.3 eV on Co)", "program": "the learned potential PET-OMat", "settings": {"potential": "PET-OMat"}, "run_in": "PET-OMat", "by_quantity": ["bulk modulus: PET-OMat, Reuss's bound at 300 K, on a structure that the potential relaxed and DFT didn't", "Grüneisen parameter: PET-OMat, quasi-harmonic to first order, on a structure that the potential relaxed and DFT didn't, at 300 K", "heat capacity: PET-OMat, quasi-harmonic to first order, at constant pressure, on a structure that the potential relaxed and DFT didn't, at 300 K", "linear thermal expansion: PET-OMat, quasi-harmonic to first order, on a structure that the potential relaxed and DFT didn't, at 300 K; a mean over directions"], "in_general": "The potential, not DFT, relaxes the crystal, whose phonons are calculated with it pulled and pushed. Grüneisen's relation gives the expansion, at the volume of 0 K. A potential's phonons can change erratically with strain. Which axis expands most is often wrong. The potential gives the forces and stresses. Our own scripts relax the crystal and take its compliance and force constants by finite differences, phonopy interpolates those, and the scripts sum over the modes.", "caveats": ["The phonons are on a dense mesh, with the crystal pulled and pushed a little. The axes are those of its cell in R-3c, with a = 4.69 and c = 15.23 Å. The values along them are very unsure: the length of our pulls alone can part two equivalent directions by 10 × 10⁻⁶/K, as it did when hcp Zr was treated as orthorhombic. It leaves out electrons, spins, defects, melting and other changes of phase, and any anharmonicity beyond the modes' shift with strain.", "This first-order formula was chosen here over the full quasi-harmonic one because it matched measured expansions better, and this crystal may have been among those compared."]}, "values": {"mean_linear_thermal_expansion_at_300_K_by_a_learned_potential_in_10⁻⁶/K": 13.6, "mean_linear_thermal_expansion_from_300_to_1000_K_by_a_learned_potential_in_10⁻⁶/K": null, "mean_Grüneisen_parameter_at_300_K_by_a_learned_potential": 1.67, "thermal_pressure_coefficient_at_300_K_by_a_learned_potential_in_MPa/K": 4.5, "Reuss_bulk_modulus_at_300_K_by_a_learned_potential_in_GPa": "105.9 (and 116.8 at 0 K without vibrations)", "heat_capacity_at_constant_pressure_at_300_K_by_a_learned_potential_in_J/(K·mol_of_atoms)": 16.2, "thermal_expansion_along_a_at_300_K_by_a_learned_potential_in_10⁻⁶/K": 5.9, "thermal_expansion_along_b_at_300_K_by_a_learned_potential_in_10⁻⁶/K": 5.9, "thermal_expansion_along_c_at_300_K_by_a_learned_potential_in_10⁻⁶/K": 29.1}, "structure": {"cell": {"a": 4.673, "c": 14.861}, "sites": [["Co", "6b", 0, 0, 0], ["C", "6a", 0, 0, 0.25], ["O", "18e", 0.275, 0, 0.25]], "relaxed_in": "r²SCAN+U (U = 2.3 eV on Co)", "starting_structure": "a measured one from the Crystallography Open Database"}, "notes_on_the_results": {"notes": ["Thermal expansion, quasi-harmonic to first order, in the learned potential PET-OMat, which learned PBE. The potential itself relaxed the crystal, to 9.68 Å³ per atom, and every value here is for that structure, which DFT didn't relax. The phonons are on a dense mesh, with the crystal pulled and pushed a little. The axes are those of its cell in R-3c, with a = 4.69 and c = 15.23 Å. The values along them are very unsure: the length of our pulls alone can part two equivalent directions by 10 × 10⁻⁶/K, as it did when hcp Zr was treated as orthorhombic. It leaves out electrons, spins, defects, melting and other changes of phase, and any anharmonicity beyond the modes' shift with strain. PET-OMat learned the oxides and fluorides of Co with a Hubbard U. PET-OMat takes no spins as input, and learned mostly from parallel ones.", "At 300 K the mean linear coefficient is 13.6 × 10⁻⁶/K: 5.9 across c and 29.1 along c. The mean coefficient is 6.4 at 100 K, 11.7 at 200 K, 14.6 at 400 K and 15.1 at 500 K. By 700 K its length along an axis has changed by over 1.7%, beyond which this first-order theory isn't trusted. At face value, and if the crystal stays solid, it gives an average of 15.4 from 300 to 1000 K, which isn't counted as a result. The modes and the stiffness are kept as at 0 K, so a real crystal's coefficient usually rises further when hot.", "At 300 K the coefficient is the mean Grüneisen parameter, 1.67, times the heat capacity, 2.69 J/(K cm³), over three times the bulk modulus, 110.2 GPa by Reuss's bound, all at the volume that zero-point motion gives at 0 K. The first two multiply to the thermal pressure coefficient, by which the pressure rises at fixed volume: 4.50 MPa/K.", "The lowest third of the modes, at 175 cm⁻¹ on average and with 51% of their kinetic energy on Co, have a Grüneisen parameter of 1.65, and add 6.6 × 10⁻⁶/K to the mean coefficient. For the middle third (374 cm⁻¹, 84% on O) those are 2.07 and 6.7, and for the highest (1076 cm⁻¹, 54% on O) 0.29 and 0.3.", "If the cell were held, the thermal pressure would grow by 3.75 across c and 5.16 along c, in MPa/K. The compliances that turn that into strain, at the volume of 0 K, are S₁₁ + S₁₂ = 3.60, S₁₃ = −1.48 and S₃₃ = 7.81 per TPa.", "Zero-point motion changes the static crystal's volume by +1.13%, and warming to 300 K by a further +0.74%. That takes the bulk modulus from the static crystal's 116.8 GPa to 105.9. The heat capacity at 300 K is 15.9 J/(K·mol of atoms) at constant volume, and 16.2 at constant pressure."]}, "run_times": {"this_calculation": ["The learned potential PET-OMat, relaxation (10 atoms): 10 s on 4 vCPUs (Intel Xeon).", "The learned potential PET-OMat, relaxation, and quasi-harmonic phonons in supercells (10-atom unit cell): 49 s on 4 vCPUs (Intel Xeon).", "Together these used 3.9 vCPU-minutes."]}}